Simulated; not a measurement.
{"material": "amorphous SiO₂/largely crystalline HfO₂ with an oxide layer of 50% Sc and 50% Sr", "family": "dipole layers between amorphous silica and largely crystalline hafnia", "design": {"dopant": "Sr", "codopant": "Sc", "share": 50}, "added_cations_1e14_per_cm2": {"Sc": 3.63, "Sr": 3.63}, "method": "Learned potentials made this structure. NEP89 quenched the two films, and PET-MAD relaxed them, and then, with every mass set to 25 u, melted the middle of the stack at 5000 K, held it at 3200 K for 4.5 ps, cooled it to 1400 K in 9 ps and then to 100 K, and relaxed it. r²SCAN at 500 eV (PAW, Γ point, dipole correction) then relaxed it for up to 12 steps, towards 0.12 eV/Å. Atoms tagged 0 stayed where the potentials put them, and those tagged 2 moved as one body. The undoped stacks' and crystalline oxides' values were calculated beforehand in the DFT code, with the same PAW files. A threshold shift is the vacuum step of a blank, which is the same stack with a layer of HfO₂, less this stack's.", "check_against_measurements": "This method missed its check: for six elements, differences between mean shifts were 0.32 V off, where 0.25 was allowed and predicting no change gives 0.44. That supports a large change's direction, and not its size. The other quantities are unchecked. Measured with Sc alone, in other stacks: −0.05 V for a whole film of its oxide, with fixed charge taken out (Adachi et al., ECS Transactions 11(4), 157, 2007). Measured with Sr alone, in other stacks: the most negative of five caps of unknown dose (Kirsch et al., Applied Physics Letters, 2008), whose shifts were 0.25 to 0.6 V in size (Sivasubramani et al., VLSI Symposium 2007).", "limits": "There is no silicon channel, gate metal or fixed charge, and the layer was put at the interface by hand. The potentials have no explicit long-range electrostatics. PET-MAD's energies favour large dipoles more than r²SCAN's do, so it probably exaggerates differences between layers. The slab's free faces can set its gap. The melt's height is fixed by an assumed volume for each oxide, which the added thickness mostly repeats.", "note": "This is one small glass. Its step scatters from glass to glass by 0.6 to 1.2 V, depending on the layer, so only the mean of many is a prediction. A state's shares are as the DFT code divides it among the atoms, and another division would give other shares.", "zero_of_the_shifts": "The blank only adds HfO₂ to HfO₂, which should shift nothing, yet its vacuum step lies 0.26 ± 0.05 V from that of the stack with no layer, for an unknown cause. So the zero of these shifts is unsure by about that much, and those from the blank were mostly more negative than the measured ones.", "threshold_shift_of_all_cells_V": {"mean": -0.715, "standard_error": 0.079, "cells": 128, "mean_from_the_stack_with_no_layer": -0.45}, "r2SCAN": {"vacuum_step_hafnia_less_silica_eV": -1.457, "slab_gap_eV": 4.16, "highest_filled_state_shares": {"O": 0.95, "Si": 0.0, "Hf": 0.04, "Sr": 0.0, "Sc": 0.0}, "lowest_empty_state_shares": {"O": 0.43, "Si": 0.0, "Hf": 0.56, "Sr": 0.01, "Sc": 0.01}, "threshold_shift_V": 0.572, "largest_force_left_eV_per_angstrom": 0.213, "dopants": {"Sc": {"effective_coordination_number": 4.91, "oxygen_bond_angstrom": 2.058, "share_of_its_oxygens_on_Si": 0.31, "share_of_its_oxygens_on_Hf": 0.62}, "Sr": {"effective_coordination_number": 5.43, "oxygen_bond_angstrom": 2.553, "share_of_its_oxygens_on_Si": 0.2, "share_of_its_oxygens_on_Hf": 0.75}}, "Si_O_Si_bridges": 46, "oxygens_on_one_Si": 5, "O_O_bonds": 0}, "structure_from_the_learned_potentials": {"cell_angstrom": [10.5, 10.5, 29.0], "elements": "O Si O O O O Si O O O Si O O Si O O Si Si Si O O Si O O O Si Si O Si O O O Si O O Si Si O O Si O Si O Si O O O O Si Si O O Si O O Si O O Si O O O O O O O Si O O O Si O O O Hf O O O O O Hf O O Hf O O Hf O O O Hf O O O Hf O O O Hf O Hf O O O O O O O O O O O Hf O O Hf Hf Hf O O Hf O O Hf Hf Hf Hf Hf Hf Hf O O O Hf Hf Hf O O O O O O Hf O Sr O Sr Sr Sr Sc O O O Sc O O O O O O Sc Sc", "tags": "010010001011001101110100101100110100100110001000000100100001011101101111112212221112112212212112212111222112122222112122222121222111111121111212111111111111111111", "positions_angstrom": [[7.891, 5.193, 6.597], [9.221, 2.979, 9.871], [6.822, 0.282, 8.327], [1.609, 0.13, 8.278], [1.915, 1.396, 10.475], [0.536, 1.276, 6.156], [8.693, 3.921, 7.261], [8.406, 7.182, 8.299], [2.722, 1.6, 12.716], [0.491, 7.145, 8.191], [8.941, 5.143, 11.51], [7.922, 2.032, 10.065], [2.058, 3.404, 5.647], [9.74, 7.282, 9.237], [9.609, 6.282, 10.521], [7.099, 8.799, 10.099], [4.563, 2.6, 8.536], [2.792, 8.223, 11.53], [3.253, 5.324, 12.1], [7.386, 4.766, 11.09], [5.439, 8.671, 8.03], [10.215, 9.128, 11.467], [3.94, 5.146, 5.509], [1.858, 6.798, 5.918], [2.91, 5.597, 10.421], [4.308, 0.776, 6.207], [6.042, 5.682, 11.215], [3.465, 9.56, 12.211], [6.03, 9.64, 9.181], [7.02, 7.79, 6.124], [6.26, 9.334, 12.514], [5.14, 0.968, 13.053], [7.302, 1.797, 8.593], [9.989, 8.779, 9.89], [4.41, 7.724, 5.763], [0.564, 7.515, 6.595], [7.273, 8.413, 11.671], [9.622, 7.086, 5.967], [4.414, 2.258, 5.458], [2.936, 2.334, 11.26], [0.068, 0.022, 12.142], [1.221, 1.483, 9.08], [6.127, 2.892, 8.634], [3.434, 6.524, 6.245], [4.878, 4.97, 12.098], [3.928, 3.719, 7.581], [5.436, 10.142, 5.85], [4.317, 1.161, 7.799], [8.194, 6.815, 6.718], [3.628, 3.622, 5.992], [8.135, 2.38, 7.309], [3.244, 6.998, 12.456], [0.884, 2.815, 6.576], [3.536, 6.479, 7.854], [10.169, 1.782, 9.357], [1.424, 10.497, 6.656], [8.848, 4.271, 8.822], [2.868, 0.084, 5.919], [5.616, 8.594, 6.414], [9.724, 3.704, 11.209], [0.703, 9.109, 6.337], [6.714, 6.942, 11.979], [2.469, 3.778, 11.832], [5.126, 10.366, 10.374], [10.112, 3.799, 6.488], [4.061, 2.598, 10.105], [3.779, 6.553, 9.452], [1.507, 2.741, 8.093], [5.352, 6.203, 9.819], [8.834, 8.53, 12.16], [5.007, 10.242, 12.035], [3.325, 8.06, 10.004], [1.54, 4.968, 18.412], [4.693, 7.096, 18.039], [10.197, 0.81, 22.012], [8.45, 10.194, 21.725], [10.173, 0.906, 19.912], [6.698, 9.872, 23.537], [8.448, 7.47, 21.533], [8.445, 2.221, 21.526], [0.022, 8.646, 16.752], [2.603, 5.125, 13.711], [8.428, 4.109, 16.726], [4.946, 8.724, 23.114], [5.126, 1.793, 17.323], [0.52, 8.889, 14.852], [1.446, 8.726, 23.118], [1.446, 4.948, 21.728], [3.696, 3.492, 19.4], [4.946, 10.195, 21.722], [8.446, 3.472, 23.112], [9.981, 3.553, 19.079], [8.447, 4.945, 21.725], [9.368, 6.833, 17.46], [8.769, 7.753, 19.218], [3.198, 2.179, 23.481], [3.201, 7.43, 23.49], [3.273, 2.755, 15.384], [6.697, 6.059, 22.016], [3.078, 0.92, 19.959], [1.373, 10.446, 19.244], [2.756, 8.77, 19.367], [4.944, 4.947, 21.726], [6.693, 7.431, 23.485], [6.696, 2.18, 23.479], [3.33, 6.151, 19.966], [10.188, 6.302, 19.907], [4.943, 7.472, 21.53], [8.682, 9.276, 17.398], [4.944, 2.221, 21.525], [10.193, 2.178, 23.484], [1.446, 10.196, 21.725], [3.196, 0.81, 22.01], [1.443, 7.474, 21.535], [1.57, 7.326, 17.192], [8.382, 2.34, 19.394], [8.448, 8.724, 23.116], [10.065, 4.925, 17.433], [3.195, 9.872, 23.538], [1.443, 2.223, 21.528], [4.945, 3.472, 23.111], [10.198, 9.87, 23.541], [10.194, 7.428, 23.494], [1.586, 7.042, 19.258], [10.196, 6.062, 22.019], [1.649, 3.297, 19.526], [1.445, 3.474, 23.114], [6.698, 0.808, 22.01], [3.195, 6.062, 22.018], [6.914, 10.288, 17.705], [1.588, 1.942, 18.161], [6.988, 8.735, 19.218], [6.75, 0.936, 19.882], [4.996, 8.246, 19.552], [5.082, 5.125, 19.082], [4.892, 1.708, 19.286], [6.696, 4.62, 23.539], [6.538, 3.423, 19.176], [0.098, 8.708, 19.153], [7.955, 1.528, 17.639], [0.508, 4.627, 15.703], [10.196, 4.619, 23.541], [5.016, 1.262, 15.073], [3.194, 4.62, 23.541], [8.889, 3.267, 14.5], [0.753, 1.693, 14.62], [3.009, 5.113, 16.301], [0.59, 6.621, 13.852], [3.615, 8.923, 16.743], [2.06, 3.164, 13.85], [5.211, 4.702, 17.183], [3.076, 0.148, 15.15], [6.544, 6.252, 19.904], [1.94, 1.407, 16.232], [5.899, 10.154, 15.962], [1.31, 10.138, 17.25], [4.954, 10.05, 18.583], [6.52, 2.57, 15.066], [9.223, 5.354, 13.063], [1.151, 8.276, 11.827], [1.485, 0.035, 13.588], [6.584, 3.284, 16.943]]}, "structure_after_r2SCAN": {"cell_angstrom": [10.5, 10.5, 29.0], "elements": "O Si O O O O Si O O O Si O O Si O O Si Si Si O O Si O O O Si Si O Si O O O Si O O Si Si O O Si O Si O Si O O O O Si Si O O Si O O Si O O Si O O O O O O O Si O O O Si O O O Hf O O O O O Hf O O Hf O O Hf O O O Hf O O O Hf O O O Hf O Hf O O O O O O O O O O O Hf O O Hf Hf Hf O O Hf O O Hf Hf Hf Hf Hf Hf Hf O O O Hf Hf Hf O O O O O O Hf O Sr O Sr Sr Sr Sc O O O Sc O O O O O O Sc Sc", "tags": "010010001011001101110100101100110100100110001000000100100001011101101111112212221112112212212112212111222112122222112122222121222111111121111212111111111111111111", "positions_angstrom": [[7.891, 5.193, 6.597], [9.211, 2.989, 9.882], [6.822, 0.282, 8.327], [1.609, 0.13, 8.278], [2.02, 1.463, 10.418], [0.536, 1.276, 6.156], [8.693, 3.921, 7.261], [8.406, 7.182, 8.299], [2.728, 1.887, 12.654], [0.491, 7.145, 8.191], [8.84, 5.176, 11.498], [7.923, 2.027, 10.062], [2.058, 3.404, 5.647], [9.74, 7.282, 9.237], [9.588, 6.315, 10.547], [7.09, 8.822, 10.12], [4.563, 2.6, 8.536], [2.826, 8.448, 11.454], [3.158, 5.61, 11.946], [7.288, 4.895, 11.03], [5.439, 8.671, 8.03], [10.223, 9.225, 11.387], [3.94, 5.146, 5.509], [1.858, 6.798, 5.918], [2.759, 5.904, 10.344], [4.308, 0.776, 6.207], [5.97, 5.833, 11.248], [3.443, 9.819, 12.146], [6.03, 9.64, 9.181], [7.02, 7.79, 6.124], [6.221, 9.48, 12.494], [5.207, 1.274, 12.76], [7.302, 1.797, 8.593], [9.953, 8.801, 9.846], [4.41, 7.724, 5.763], [0.564, 7.515, 6.595], [7.254, 8.515, 11.708], [9.622, 7.086, 5.967], [4.414, 2.258, 5.458], [2.955, 2.517, 11.179], [0.07, 0.174, 11.926], [1.221, 1.483, 9.08], [6.127, 2.892, 8.634], [3.434, 6.524, 6.245], [4.761, 5.114, 12.07], [3.928, 3.719, 7.581], [5.436, 10.142, 5.85], [4.317, 1.161, 7.799], [8.194, 6.815, 6.718], [3.628, 3.622, 5.992], [8.135, 2.38, 7.309], [3.502, 7.275, 12.302], [0.884, 2.815, 6.576], [3.536, 6.479, 7.854], [10.187, 1.8, 9.405], [1.424, 10.497, 6.656], [8.848, 4.271, 8.822], [2.868, 0.084, 5.919], [5.616, 8.594, 6.414], [9.641, 3.745, 11.225], [0.703, 9.109, 6.337], [6.696, 7.048, 12.061], [2.454, 3.992, 11.613], [5.122, 10.428, 10.293], [10.112, 3.799, 6.488], [4.128, 2.707, 10.095], [3.748, 6.78, 9.415], [1.507, 2.741, 8.093], [5.287, 6.41, 9.87], [8.847, 8.641, 12.158], [5.018, 10.43, 11.937], [3.302, 8.312, 9.891], [1.692, 5.555, 18.064], [5.044, 7.841, 17.735], [10.383, 1.423, 21.539], [8.636, 10.807, 21.252], [10.345, 1.449, 19.47], [6.884, 10.485, 23.064], [8.634, 8.084, 21.06], [8.631, 2.834, 21.052], [0.089, 9.149, 16.475], [2.221, 5.549, 13.367], [8.485, 4.49, 17.025], [5.133, 9.338, 22.641], [5.107, 2.525, 16.854], [0.557, 9.323, 14.554], [1.632, 9.339, 22.644], [1.632, 5.561, 21.254], [3.862, 4.19, 18.966], [5.132, 10.808, 21.249], [8.632, 4.085, 22.638], [10.238, 4.102, 18.932], [8.633, 5.559, 21.252], [9.438, 7.345, 17.019], [8.678, 8.23, 18.822], [3.384, 2.792, 23.008], [3.387, 8.044, 23.017], [3.239, 3.307, 14.981], [6.883, 6.672, 21.543], [3.205, 1.592, 19.507], [1.476, 11.019, 18.821], [2.887, 9.386, 18.934], [5.13, 5.56, 21.253], [6.88, 8.044, 23.012], [6.882, 2.793, 23.006], [3.52, 6.825, 19.501], [10.301, 6.826, 19.41], [5.129, 8.085, 21.057], [8.701, 9.701, 17.123], [5.13, 2.834, 21.052], [10.379, 2.791, 23.011], [1.632, 10.809, 21.251], [3.382, 1.423, 21.537], [1.629, 8.087, 21.062], [1.705, 7.857, 16.792], [8.459, 3.086, 18.797], [8.634, 9.337, 22.643], [10.186, 5.494, 17.34], [3.381, 10.485, 23.064], [1.629, 2.836, 21.054], [5.131, 4.085, 22.638], [10.384, 10.484, 23.068], [10.38, 8.042, 23.02], [1.702, 7.624, 18.846], [10.382, 6.675, 21.546], [1.844, 3.834, 19.156], [1.631, 4.087, 22.64], [6.884, 1.422, 21.536], [3.381, 6.675, 21.545], [7.064, 10.861, 17.409], [1.698, 2.523, 17.751], [7.042, 9.415, 19.02], [6.927, 1.612, 19.37], [4.984, 9.078, 19.194], [5.265, 5.871, 18.653], [5.013, 2.411, 18.835], [6.882, 5.233, 23.066], [6.519, 4.029, 18.702], [0.226, 9.22, 18.72], [8.159, 2.015, 17.135], [0.418, 4.999, 15.554], [10.382, 5.232, 23.068], [5.09, 1.797, 14.741], [3.381, 5.233, 23.068], [9.059, 3.362, 14.65], [0.723, 2.033, 14.398], [2.971, 5.561, 15.899], [0.201, 6.924, 13.779], [3.807, 9.333, 16.236], [1.892, 3.532, 13.556], [5.242, 5.455, 16.74], [3.245, 0.641, 14.908], [7.0, 6.759, 19.386], [2.069, 1.889, 15.918], [6.056, 10.785, 15.635], [1.374, 10.666, 16.853], [5.044, 10.781, 18.138], [6.578, 3.164, 14.709], [9.082, 5.38, 13.057], [1.182, 8.401, 11.755], [1.467, 0.337, 13.384], [6.511, 3.977, 16.515]]}, "run_times": ["melt and quench of 2 cells with the learned potential PET-MAD, 64 runs (162 atoms): 1,805 to 4,701 s each on 4 vCPUs (AMD EPYC, Intel Xeon).", "r²SCAN relaxation, 128 runs (162 atoms): 118 to 1,779 s each on 16 vCPUs (AMD EPYC, Intel Xeon).", "HSE06 single point, 4 runs (162 atoms): 430 to 992 s each on 16 vCPUs (AMD EPYC, Intel Xeon)."]}